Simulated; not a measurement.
{"title": "Dissociative adsorption, on bare monoclinic WO₃(001): H₂ dissociates at a bond to H", "sort": "dissociative adsorption", "process": "Steps of this sort occur in chemical vapour and atomic layer deposition. These molecules and this surface are one of many combinations that were calculated for comparison, and need not be a working process.", "equation": "H₂ → H* + H*", "notation": "A star marks what is bound to the surface.", "surface": "bare monoclinic WO₃(001)", "molecules": ["H₂, hydrogen"], "series": [{"series": "on several surfaces: H₂ dissociates at a bond to H", "what_changes": "the surface", "here": "bare monoclinic WO₃(001)"}, {"series": "on bare monoclinic WO₃(001): HY dissociates at a bond to H", "what_changes": "the molecule HY", "here": "H₂"}], "method": {"slab": "The slab was cut from the bulk crystal, with 4 layers of octahedra, of which the lowest 2 are held. Half of the outer W keep their upright O. Its back is bare and relaxed. The cell has r²SCAN+rVV10's own lattice constants. The crystal's relaxed lattice is up to 2.5% from the measured one (Acta Cryst. B 25, 1420), and the slab's W planes lie 3 to 4% further apart than in that relaxed crystal. For this record DFT relaxed all but the 64 held atoms of the slab's 128 (W₃₂O₉₆), in a periodic cell of 10.42 by 10.42 Å at 90° (1.08 nm²) that is 32.5 Å high.", "dft": "Plane-wave PAW DFT in our DFT code, with a cutoff of 540 eV (around which the plane waves fade out), a 2×2 mesh of k-points shifted from Γ by 0.5 and 0.5 of a step, Gaussian smearing of 0.01 eV and a dipole correction. Each gas is one molecule in a box, at the same cutoff. Structures were converged on r²SCAN+rVV10's own forces, to 0.03 eV/Å unless a doubt says otherwise, by our optimiser, in which a learned potential only chooses the next point. Each energy is then a single point with a search for lower electronic states, magnetic ones included. The values in HSE06-D3(BJ), rev-vdW-DF2, RPBE and ωB97M-V are such single points on r²SCAN+rVV10's structures, and not those methods' own minima or saddles. RPBE has no dispersion term, so can put a state that dispersion binds, as it does a large adsorbed molecule, far too high.", "search": "Paths were searched with the potential PET-MAD (PET-MAD-S 1.6, learned from r²SCAN without spin), with D3(BJ) added. From 5 choices of reacting atoms it relaxed 214 poses with the bonds half made, tried to climb from 32 of them to saddles, and drove the bonds from 20 other starts, and found 31 paths, repeats included. The choices were of these sorts: with the molecule's H brought to an O atom bonded to one W, and its H to a W atom bonded to five O; with the molecule's H brought to an O atom bonded to two W, and its H to a W atom bonded to five O, across the bond between those; with the molecule's H brought to an O atom bonded to two W, and its H to a W atom bonded to five O. A second learned potential made 165 further searches for saddles and relaxed 200 poses of the adsorbed gas. 5 of the lowest paths were then tried in DFT. The record gives one that runs downhill from the gas if there is one, and otherwise the lowest, preferring those without side reactions. Each saddle has a negative curvature in DFT, and was followed down on both sides. A lower path, or another reaction altogether, may exist. Any barrier between the gas and the path's start wasn't searched for in DFT.", "zero_point_terms": "They are harmonic, from the vibrations of 10 atoms at and around the reacting bonds, with all the others held. Each is for r²SCAN+rVV10's own states, and needn't suit a method whose value is between others.", "warnings": "The optimiser's points go through the program's interface for dynamics, which can warn of a trajectory's energy whenever the search jumps to an unrelated structure. A real change of electronic state at a given structure shows against its single point, and is then listed as a doubt."}, "known_errors": ["This sort of step missed our check against measurements. Against 2 measured activation energies of water's and methanol's sticking on Si(001), with zero-point terms added, r²SCAN+rVV10 was off by 0.45 eV on average (123% of their mean size), and too low in each. On the same structures the error was 0.27 eV (74%) in HSE06-D3(BJ), 0.33 eV (92%) in rev-vdW-DF2, 0.15 eV (40%) in RPBE. An apparent activation energy of sticking is only a rough measure of the saddle's energy from the gas. No precursor was checked.", "In 97 random steps of this kind, searched with one potential, a second search with twice the tries found a path more than 0.1 eV lower, or one with no barrier, in 16, where barriers averaged 0.9 eV. Three slower ones hadn't ended, and neither search can find a mechanism that wasn't among its routes.", "On our structures, mostly of non-metals, VASP's single points repeated 133 of r²SCAN+rVV10's barriers to 0.008 eV on average (1% of their mean size), and 159 reaction energies to 0.012 eV (1%). A finer k-mesh moved such values by under 0.01 eV on average (under 1%), and by 0.17 eV at most.", "Energies are electronic ones, extrapolated to no smearing, with no zero-point, thermal or entropy terms and no spin–orbit coupling. They hold for this slab and coverage, and the slab's size wasn't varied for this case."], "doubts": ["Some of these results are doubtful; see the notes after them."], "reacting_bonds": {"site_and_mechanism": "with the molecule's H brought to an O atom bonded to one W, and its H to a W atom bonded to five O", "bonds_to_form": ["H130–O127", "H129–W110"], "bonds_to_break": ["H130–H129"]}, "outcome": "One saddle was found on the path.", "values": [{"quantity": "barrier", "definition": "The energy of the saddle less that of the path's start.", "eV": {"r²SCAN+rVV10": 1.0, "HSE06-D3(BJ)": 1.18, "rev-vdW-DF2": 1.02, "RPBE": 1.32, "ωB97M-V": 1.25}, "agreement": "The slab's 4 methods with dispersion span 0.25 eV, or 25% of r²SCAN+rVV10's value.", "zero_point_term_to_add_eV": {"r²SCAN+rVV10": 0.01}}, {"quantity": "saddle's energy from the gas", "definition": "The energy of the saddle less that of the reactants apart. It's negative where the saddle lies below the gas's level.", "eV": {"r²SCAN+rVV10": 0.82, "HSE06-D3(BJ)": 1.0, "rev-vdW-DF2": 0.89, "RPBE": 1.41, "ωB97M-V": 1.06}, "agreement": "The slab's 4 methods with dispersion agree on the sign, and span 0.24 eV, or 29% of r²SCAN+rVV10's value. RPBE, without dispersion, has the same sign as r²SCAN+rVV10.", "zero_point_term_to_add_eV": {"r²SCAN+rVV10": 0.11}}, {"quantity": "reverse barrier", "definition": "The energy of the saddle less that of the path's end.", "eV": {"r²SCAN+rVV10": 0.02, "HSE06-D3(BJ)": -0.04, "rev-vdW-DF2": -0.01, "RPBE": -0.04, "ωB97M-V": 0.15}, "agreement": "The slab's 4 methods with dispersion disagree on the sign, and span 0.19 eV.", "zero_point_term_to_add_eV": {"r²SCAN+rVV10": -0.08}}, {"quantity": "largest rise", "definition": "Each method's own largest rise from one state to a later one, between the reactants and the products, among the states that it calculated. In r²SCAN+rVV10 it's from the path's start to the saddle.", "eV": {"r²SCAN+rVV10": 1.0, "HSE06-D3(BJ)": 1.22, "rev-vdW-DF2": 1.02, "RPBE": 1.44, "ωB97M-V": 1.25}, "agreement": "The slab's 4 methods with dispersion span 0.25 eV, or 25% of r²SCAN+rVV10's value.", "zero_point_term_to_add_eV": {"r²SCAN+rVV10": 0.01}}, {"quantity": "adsorption energy", "definition": "The energy of the path's start less that of the reactants apart. It's negative where the gas binds, before it reacts. Only places near the reacting sites were searched.", "eV": {"r²SCAN+rVV10": -0.19, "HSE06-D3(BJ)": -0.18, "rev-vdW-DF2": -0.13, "RPBE": 0.09, "ωB97M-V": -0.19}, "agreement": "The slab's 4 methods with dispersion agree on the sign, and span 0.06 eV, or 32% of r²SCAN+rVV10's value. RPBE, without dispersion, has the opposite sign to r²SCAN+rVV10.", "zero_point_term_to_add_eV": {"r²SCAN+rVV10": 0.09}}, {"quantity": "reaction energy", "definition": "The energy of the path's end less that of the reactants apart. It's negative where the step releases energy. The product is the minimum in which this path ends, and may not be the lowest.", "eV": {"r²SCAN+rVV10": 0.8, "HSE06-D3(BJ)": 1.04, "rev-vdW-DF2": 0.89, "RPBE": 1.44, "ωB97M-V": 0.91}, "agreement": "The slab's 4 methods with dispersion agree on the sign, and span 0.24 eV, or 30% of r²SCAN+rVV10's value. RPBE, without dispersion, has the same sign as r²SCAN+rVV10.", "zero_point_term_to_add_eV": {"r²SCAN+rVV10": 0.19}}, {"quantity": "reaction energy to the lowest product found", "definition": "The same equation's energy, to the lowest product of a separate search over sites and conformers, which a learned potential proposed and DFT relaxed. No path to that product was calculated. This case's series take this value. Its route or site, before it relaxed: with the H moved from a cation to an O atom, which reduces the oxide. In it O101 is bonded to H130, W118 and W107; O103 is bonded to H129, W117 and W110; W107 is bonded to O95, O123, O121, O105 and O101; H129 is bonded to O103; H130 is bonded to O101.", "eV": {"HSE06-D3(BJ)": -0.44, "rev-vdW-DF2": -0.41, "RPBE": 0.16}}], "rate_constants": {"about": "log₁₀ of rates in s⁻¹ over one saddle at one site, by harmonic transition-state theory. Each takes its method's energies, and r²SCAN+rVV10's quantum vibrations of the atoms that the zero-point terms cover, with those under 50 cm⁻¹ raised to that. The spread is that of the methods with dispersion. It isn't the whole error, since tunnelling, other paths, anharmonic motion and the other atoms' entropy are left out. None is given where a barrier is too low for the theory, or from a molecule that the method binds by under 3kT. They haven't been checked against measurements, and aren't rates of growth or etching.", "tables": [{"of": "From the gas over the saddle. It's for a free site and an ideal gas at 1 Torr, and holds while adsorbed molecules mostly desorb again. None is given where they would mostly fill the site.", "rates": [{"celsius": 100, "log10_per_second": {"r²SCAN+rVV10": -8.4, "HSE06-D3(BJ)": -10.8, "rev-vdW-DF2": -9.3, "RPBE": -16.3, "ωB97M-V": -11.6}, "spread_in_decades": 3.2}, {"celsius": 200, "log10_per_second": {"r²SCAN+rVV10": -6.0, "HSE06-D3(BJ)": -7.9, "rev-vdW-DF2": -6.7, "RPBE": -12.2, "ωB97M-V": -8.5}, "spread_in_decades": 2.5}, {"celsius": 300, "log10_per_second": {"r²SCAN+rVV10": -4.4, "HSE06-D3(BJ)": -6.0, "rev-vdW-DF2": -5.0, "RPBE": -9.6, "ωB97M-V": -6.5}, "spread_in_decades": 2.1}, {"celsius": 400, "log10_per_second": {"r²SCAN+rVV10": -3.3, "HSE06-D3(BJ)": -4.7, "rev-vdW-DF2": -3.8, "RPBE": -7.7, "ωB97M-V": -5.1}, "spread_in_decades": 1.8}]}, {"of": "Backwards from the path's end over the saddle.", "rates": [{"celsius": 100, "log10_per_second": {"r²SCAN+rVV10": null, "HSE06-D3(BJ)": null, "rev-vdW-DF2": null, "RPBE": null, "ωB97M-V": 11.7}}, {"celsius": 200, "log10_per_second": {"r²SCAN+rVV10": null, "HSE06-D3(BJ)": null, "rev-vdW-DF2": null, "RPBE": null, "ωB97M-V": 11.9}}, {"celsius": 300, "log10_per_second": {"r²SCAN+rVV10": null, "HSE06-D3(BJ)": null, "rev-vdW-DF2": null, "RPBE": null, "ωB97M-V": 12.0}}, {"celsius": 400, "log10_per_second": {"r²SCAN+rVV10": null, "HSE06-D3(BJ)": null, "rev-vdW-DF2": null, "RPBE": null, "ωB97M-V": 12.2}}]}]}, "notes": ["HSE06-D3(BJ)'s values are less sure, since the program warned of the surface before the step, the path's start, the saddle and the path's end (dispersion reference change)."], "states": {"about": "All of these are r²SCAN+rVV10's, unless a key names another method. An atom's number is its place in the cell, and a bonded neighbour is any atom within about 1.3 times the sum of the covalent radii, which at a saddle can be a mere contact. Energies count from the surface before the step, with any arriving gas far away. An imaginary wavenumber is from DFT's curvature along a direction that the optimiser's model gave, so its size is a lower limit. Stiff vibrations are the harmonic ones above 1300 cm⁻¹, of the atoms around the reacting bonds alone. A slab's gap and edges are those of the whole thin slab at its k-points, surface states and underside included, so they aren't the material's own. Those points omit Γ, so they can overstate even the slab's gap, and serve only to compare states. Where a molecule has no bound empty level, its LUMO is a state of its box. The dipole is the whole cell's, and is positive where its positive end is on top.", "in_order": [{"state": "the surface before the step", "is": "a minimum", "bonded_neighbours_Å": {"W110": "O94 1.73, O111 1.85, O119 1.86, O103 1.90, O114 1.92", "O127": "W115 1.69"}, "bader_charges_e": {"W110": 3.13, "O127": -0.79}, "gap_eV": {"r²SCAN+rVV10": 2.05, "HSE06-D3(BJ)": 2.95}, "band_edges_from_the_vacuum_eV": {"r²SCAN+rVV10": {"highest_filled": -8.37, "lowest_empty": -6.32}, "HSE06-D3(BJ)": {"highest_filled": -9.12, "lowest_empty": -6.17}}, "dipole_e_Å": -0.01}, {"state": "the arriving gas", "is": "a molecule of H₂", "lengths_Å": {"H130–H129": 0.74}, "stiff_vibrations_per_cm": [4432], "bonded_neighbours_Å": {"H129": "H130 0.74", "H130": "H129 0.74"}, "bader_charges_e": {"H129": 0.0, "H130": 0.0}, "homo_lumo_gap_eV": {"r²SCAN+rVV10": 10.91, "HSE06-D3(BJ)": 11.49}}, {"state": "the path's start", "is": "a minimum", "energy_eV": -0.19, "lengths_Å": {"H130–O127": 2.73, "H129–W110": 2.62, "H130–H129": 0.75}, "stiff_vibrations_per_cm": [4305], "bonded_neighbours_Å": {"W110": "O94 1.73, O111 1.85, O119 1.87, O103 1.91, O114 1.92", "O127": "W115 1.69", "H129": "H130 0.75", "H130": "H129 0.75"}, "bader_charges_e": {"W110": 3.13, "O127": -0.81, "H129": 0.01, "H130": 0.02, "sum over the atoms from the gas": 0.03}, "gap_eV": {"r²SCAN+rVV10": 2.06, "HSE06-D3(BJ)": 2.95}, "dipole_e_Å": 0.04}, {"state": "the saddle", "is": "a saddle", "energy_eV": 0.82, "lengths_Å": {"H130–O127": 1.11, "H129–W110": 1.93, "H130–H129": 1.12}, "angles_deg": {"H129–H130–O127": 163, "H130–H129–W110": 133}, "imaginary_wavenumber_per_cm": 261, "stiff_vibrations_per_cm": [1872], "bonded_neighbours_Å": {"W110": "O94 1.77, O114 1.82, O119 1.86, O103 1.92, O111 2.05, H129 1.93", "O127": "H130 1.11, W115 1.80", "H129": "W110 1.93", "H130": "O127 1.11"}, "bader_charges_e": {"W110": 3.07, "O127": -0.98, "H129": -0.39, "H130": 0.51, "sum over the atoms from the gas": 0.12}, "gap_eV": {"r²SCAN+rVV10": 1.91, "HSE06-D3(BJ)": 2.62}, "dipole_e_Å": 0.0}, {"state": "the path's end", "is": "a minimum", "energy_eV": 0.8, "lengths_Å": {"H130–O127": 1.01, "H129–W110": 1.83, "H130–H129": 1.41}, "stiff_vibrations_per_cm": [1515, 2864], "bonded_neighbours_Å": {"W110": "O94 1.78, O114 1.81, O119 1.84, O103 1.95, O111 2.09, H129 1.83", "O127": "H130 1.01, W115 1.83", "H129": "W110 1.83", "H130": "O127 1.01"}, "bader_charges_e": {"W110": 3.04, "O127": -1.05, "H129": -0.39, "H130": 0.59, "sum over the atoms from the gas": 0.19}, "gap_eV": {"r²SCAN+rVV10": 1.73, "HSE06-D3(BJ)": 2.43}, "dipole_e_Å": 0.01}]}, "structures": {"about": "Positions in Å of the reacting groups and the atoms that hold them, with the vacuum along +z. The slab is periodic in its plane, so two bonded atoms may be printed a cell apart. The minima and saddles are r²SCAN+rVV10's.", "the path's start": "O94 9.45 0.55 17.74; O103 8.31 2.33 19.63; W110 9.51 0.86 19.44; O111 10.90 2.06 19.61; O114 8.04 -0.19 20.09; W115 12.02 3.57 20.17; O119 10.61 -0.52 20.04; O127 11.73 3.48 21.83; H129 9.20 1.16 22.03; H130 9.86 1.50 21.98", "the saddle": "O94 9.35 0.57 17.72; O103 8.30 2.37 19.56; W110 9.37 0.78 19.48; O111 10.96 2.04 19.23; O114 7.96 -0.21 20.07; W115 11.98 3.36 19.88; O119 10.61 -0.52 19.96; O127 11.32 3.09 21.53; H129 9.85 1.48 21.21; H130 10.55 2.29 21.53", "the path's end": "O94 9.37 0.61 17.71; O103 8.29 2.36 19.54; W110 9.35 0.73 19.49; O111 10.97 2.03 19.25; O114 7.93 -0.22 20.06; W115 12.00 3.35 19.84; O119 10.59 -0.56 19.95; O127 11.36 3.17 21.54; H129 9.82 1.45 21.12; H130 10.64 2.47 21.64"}, "notes_on_the_results": {"doubts": ["The program warned of the lowest product in HSE06-D3(BJ) (dispersion reference change, gap may close, unstable filling)."]}, "run_times": ["search for the step's paths with the learned potential PET-MAD and D3(BJ) (130 atoms): 5,391 s on 16 vCPUs (AMD EPYC).", "first guesses at the step's saddles with the learned potential PET-MAD and D3(BJ) (130 atoms): 424 s on 16 vCPUs (AMD EPYC).", "searches for saddles and their ends with a learned potential, and not DFT, 3 runs (130 atoms): 12 to 40 s each on one shared H100.", "turning groups about their bonds, with no energies: 3 s on 4 vCPUs (AMD EPYC).", "relaxations with a learned potential, and not DFT, 2 runs (130 atoms): 21 to 43 s each on one shared H100.", "checks of the proposed structures with the learned potential PET-MAD and D3(BJ), 2 runs (130 atoms): 37 to 215 s each on 8 vCPUs (Intel Xeon).", "r²SCAN+rVV10 relaxation in our DFT code, with the learned potential PET-MAD choosing the steps, 13 runs (128 to 130 atoms): 126 to 2,230 s each on 16 vCPUs (AMD EPYC, Intel Xeon).", "r²SCAN+rVV10 single point in our DFT code, with a search for lower electronic states, 16 runs (128 to 130 atoms): 238 to 2,183 s each on 16 vCPUs (AMD EPYC, Intel Xeon, Intel Xeon 6975P-C).", "r²SCAN+rVV10 relaxation of a molecule in our DFT code, with the learned potential PET-MAD choosing the steps (2 atoms): 12 s on 8 vCPUs (AMD EPYC).", "r²SCAN+rVV10 single point of a molecule in our DFT code, with a search for lower electronic states (2 atoms): 14 s on 8 vCPUs (AMD EPYC).", "r²SCAN+rVV10 search for saddles and their ends in our DFT code, with the learned potential PET-MAD choosing the steps (130 atoms): 3,930 s on 16 vCPUs (AMD EPYC).", "search for the lowest product with the learned potential PET-MAD and D3(BJ) (130 atoms): 826 s on 16 vCPUs (AMD EPYC).", "relaxations with the learned potential PET-MAD and D3(BJ) (130 atoms): 164 s on 16 vCPUs (AMD EPYC).", "rev-vdW-DF2 single point in our DFT code, with a search for lower electronic states, 2 runs (128 to 130 atoms): 153 to 656 s each on 16 vCPUs (AMD EPYC).", "RPBE single point in our DFT code, with a search for lower electronic states, 2 runs (128 to 130 atoms): 207 to 585 s each on 16 vCPUs (AMD EPYC, Intel Xeon).", "HSE06-D3(BJ) single point in our DFT code, with a search for lower electronic states (130 atoms): 214 s on one H100.", "rev-vdW-DF2 single point of a molecule in our DFT code, with a search for lower electronic states (2 atoms): 13 s on 8 vCPUs (AMD EPYC).", "RPBE single point of a molecule in our DFT code, with a search for lower electronic states (2 atoms): 9 s on 8 vCPUs (AMD EPYC).", "HSE06-D3(BJ) single point of a molecule in our DFT code, with a search for lower electronic states (2 atoms): 14 s on 8 vCPUs (AMD EPYC).", "ωB97M-V single point of a molecule in our DFT code, with a search for lower electronic states (2 atoms): 34 s on 8 vCPUs (AMD EPYC).", "HSE06-D3(BJ) single point in our DFT code, with a search for lower electronic states (128 atoms): 3,802 s on 16 vCPUs (Intel Xeon).", "a run of our DFT code that needed more memory (128 atoms): 2,412 s on 16 vCPUs (Intel Xeon).", "ωB97M-V single point in our DFT code, with a search for lower electronic states (128 atoms): 2,687 s on 32 vCPUs (Intel Xeon).", "rev-vdW-DF2 single points on 3 structures in our DFT code, with a search for lower electronic states (130 atoms): 577 s on 16 vCPUs (AMD EPYC 9755).", "RPBE single points on 3 structures in our DFT code, with a search for lower electronic states (130 atoms): 542 s on 16 vCPUs (AMD EPYC 9755).", "HSE06-D3(BJ) single points on 3 structures in our DFT code, with a search for lower electronic states (130 atoms): 99 s on one H100.", "ωB97M-V single points on 3 structures in our DFT code, with a search for lower electronic states (130 atoms): 299 s on one H100.", "r²SCAN+rVV10 force constants by finite differences in our DFT code, 4 runs (128 to 130 atoms): 1,697 to 2,506 s each on 16 vCPUs (Intel Xeon, Intel Xeon 6975P-C).", "r²SCAN+rVV10 force constants by finite differences in our DFT code (2 atoms): 28 s on 8 vCPUs (AMD EPYC)."]}